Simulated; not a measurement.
{"conductor": "Au (fcc)", "grain_boundary": "asymmetric 35.4° boundary (1 -4 1)/(-11 -4 5) (Σ27)", "series": ["Asymmetric high-angle grain boundaries in Au (fcc)", "The asymmetric 35.4° boundary (1 -4 1)/(-11 -4 5) (Σ27) in cubic conductors"], "method_of_the_energies": "Plane-wave PAW DFT in our DFT code, at 0 K, without vibrations or spin–orbit coupling. The periodic cell has 197 atoms, and two boundaries about 16 Å apart, which an inversion makes alike. r²SCAN relaxed its atoms (to 0.015 eV/Å, on a coarser mesh, and without the program's test for saddles) and its third vector. The energies are single points on a mesh of 84 k-points in the whole zone, in 2 layers along the normal, with a Gaussian smearing of 0.15 eV extrapolated to none, and with the search for lower electronic states on. Those in PBEsol and RPBE are on r²SCAN's structures, scaled evenly to each method's own bulk volume. The plane waves fade out smoothly around 450 eV in r²SCAN, 450 eV in PBEsol and 450 eV in RPBE. The boundary's energy is the excess over the perfect crystal, on the same k-points in the plane, so that much of their error cancels.", "method_of_the_resistance": "Landauer transmission at zero bias between two semi-infinite perfect crystals, from plane-wave PAW DFT in our DFT code, in r²SCAN, PBEsol, LAK (the meta-GGA of Lebeda, Aschebrock and Kümmel) and PBEsol+SOC (with spin–orbit coupling), all on one structure. The junction's potential comes from a slab of 285 atoms, with about 15 Å or more of each crystal, k-points that span 38 Å or more, a Gaussian smearing of 0.1 eV and no search for lower electronic states. Each crystal's potential comes from a bulk run of its own. The plane waves fade out smoothly around 420 eV in r²SCAN, 330 eV in PBEsol, 570 eV in LAK and 330 eV in PBEsol+SOC. The conductance per area, G, is averaged over the electrons' energies at 300 K, with the atoms at rest, and is summed over 50 inequivalent k-points in r²SCAN, on a fixed mesh of 12×8. With G₁ and G₂ the perfect crystals' ballistic conductances, the specific resistance is 1/G − (1/G₁ + 1/G₂)/2, a formula that takes the arriving electrons' directions to be randomised. 1 fΩ m² is 10⁻¹⁵ Ω m². The junction is one boundary of the periodic cell, cut midway to the next on each side, and not relaxed again. The program's second, refined self-consistent run was left out.", "structure_found_by": "Learned potentials only proposed the structures. 2 independent searches, and one more from their best, made 3,006 trials on the learned NEP89 and PET-MAD-XS, many with annealing, that varied the grains' slide and the boundary's number of atoms. The learned PET-MAD ranked the best. r²SCAN relaxed 5 candidates, and this is the lowest that ended soundly, as the relaxation's mesh ranked them. No larger repeat was tried, and the search kept the boundary to a layer about 10 Å thick.", "tests": "These tests began from our usual meshes, which have a single layer of k-points along the normal. We tested one randomly drawn high-angle boundary in each of nine conductors, in r²SCAN. Grains about 1.7 times as thick changed the energy by at most 3%. Outside MoSi2, they changed the resistance by 4% in Cu and by under 2% in the rest. In six, 18 Å of each crystal in place of 11, and a finer sum over k-points, each changed the resistance by under 1%. MoSi2's changed by 7% with a longer slab and by 2% with a finer sum. Searches twice as long, from other seeds, changed the energy by at most 1.9% for eight boundaries in elemental metals and eight in compounds, but two of their resistances by 5 and 9%. For one boundary each in CoAl, RhAl, IrAl, NiSi and NiSi2, 22 Å of each crystal in place of 15 changed the resistance by at most 0.4%, though a crystal's potential had strayed by up to 0.5 eV. On 15 ordered grain boundaries in 11 conductors, 25 Å of each crystal in the slab changed the resistance by at most 0.5%. As a second code, SIESTA with TBtrans repeated 21 of our smaller general boundaries and faults in PBEsol, on the same structures and by the same formula. Of those, 9 had guests, and all were drawn at random. Our DFT code's whole resistance differed from SIESTA's by a median 0.9%, and by at most 19%.", "lab_check": "This method missed its lab check. As a share of what measured polycrystals show for each boundary crossed, which is itself uncertain by up to twofold, the median resistance of three to five clean general boundaries was about 110% in Al, 30% in Cu and 30% in Ni. Against less certain measurements it was about 110% in Ag, 50% in Au and 90% in Mo. In Zn the search gave too few boundaries to compare. Earlier studies by this method missed too, as real boundaries in bulk metals resisted more than the calculated ones. These energies haven't been compared with measurements.", "geometry": {"chosen": "At random, from the boundaries with unlike planes on the two sides that fit a small periodic cell, are turned by over 15° and lie over 10° from a symmetric one, leaving out those near Σ3 to Σ11. It stands for a general boundary, but isn't a draw from a real film's.", "lower grain": {"plane": "(1 -4 1)", "along_x": "[1 0 -1]"}, "upper grain": {"plane": "(-11 -4 5)", "along_x": "[1 -4 -1]"}, "disorientation_deg": 35.4, "that_smallest_equivalent_rotation's_axis_from_the_boundary's_normal_deg": 18, "sigma": 27, "largest_strain_of_either_grain_in_the_plane_percent": 0.0, "r²SCAN_lattice_constants_A": [4.124, 4.124, 4.124]}, "energy_J_m2": {"r²SCAN": 0.45, "PBEsol": 0.59, "RPBE": 0.37}, "resistance": {"r²SCAN": {"specific_resistance_fOhm_m2": 0.219, "conductance_per_fOhm_m2": 0.7373, "perfect_crystal's_ballistic_conductance_per_fOhm_m2": {"lower grain": 0.882, "upper grain": 0.876}, "percent_of_channels_reflected": {"lower grain": 16.4, "upper grain": 15.8}, "percent_that_must_reflect_for_want_of_a_channel_at_the_same_wavevector_of_this_cell": {"lower grain": 3.0, "upper grain": 2.0}, "change_in_the_resistance_on_every_other_k_point_percent": 0.9}, "PBEsol": {"specific_resistance_fOhm_m2": 0.234, "conductance_per_fOhm_m2": 0.7271, "perfect_crystal's_ballistic_conductance_per_fOhm_m2": {"lower grain": 0.878, "upper grain": 0.874}, "percent_of_channels_reflected": {"lower grain": 17.2, "upper grain": 16.9}, "percent_that_must_reflect_for_want_of_a_channel_at_the_same_wavevector_of_this_cell": {"lower grain": 3.0, "upper grain": 2.0}, "change_in_the_resistance_on_every_other_k_point_percent": -0.4}, "LAK": {"specific_resistance_fOhm_m2": 0.2, "conductance_per_fOhm_m2": 0.7472, "perfect_crystal's_ballistic_conductance_per_fOhm_m2": {"lower grain": 0.883, "upper grain": 0.874}, "percent_of_channels_reflected": {"lower grain": 15.3, "upper grain": 14.6}, "percent_that_must_reflect_for_want_of_a_channel_at_the_same_wavevector_of_this_cell": {"lower grain": 3.0, "upper grain": 2.0}, "change_in_the_resistance_on_every_other_k_point_percent": -1.8}, "PBEsol+SOC": {"specific_resistance_fOhm_m2": 0.258, "conductance_per_fOhm_m2": 0.7141, "perfect_crystal's_ballistic_conductance_per_fOhm_m2": {"lower grain": 0.879, "upper grain": 0.872}, "percent_of_channels_reflected": {"lower grain": 18.8, "upper grain": 18.1}, "percent_that_must_reflect_for_want_of_a_channel_at_the_same_wavevector_of_this_cell": {"lower grain": 3.0, "upper grain": 2.0}, "change_in_the_resistance_on_every_other_k_point_percent": -1.3}}, "its_range_across_methods_as_percent_of_their_mean": 25.4, "resistivity_that_one_such_boundary_across_a_line_every_10_nm_would_add_uOhm_cm": {"r²SCAN": 2.19, "PBEsol": 2.34, "LAK": 2.0, "PBEsol+SOC": 2.58}, "resistance_over_that_of_a_wall_that_scatters_every_electron_at_random": {"r²SCAN": 0.19, "PBEsol": 0.21, "LAK": 0.18, "PBEsol+SOC": 0.23}, "copper_by_the_same_methods": {"of": "the same boundary", "specific_resistance_fOhm_m2": {"r²SCAN": 0.167, "PBEsol": 0.168, "LAK": 0.171}, "this_one's_over_that": {"r²SCAN": 1.3, "PBEsol": 1.4, "LAK": 1.2}}, "another_form_of_this_boundary": {"about": "In r²SCAN, the highest form on which one of the searches ended, as the relaxation's mesh ranked them.", "energy_J_m2": 0.45, "specific_resistance_fOhm_m2": 0.253}, "the_boundary": {"about": "In r²SCAN, against the perfect crystal with as many atoms. An atom is disturbed if its dozen or so nearest neighbours lie, as a root mean square, over 0.29 Å from their places on either side.", "repeat's_area_A2": 108.3, "excess_volume_A3_per_A2": 0.32, "disturbed_atoms_per_nm2": 34.2, "thickness_of_their_layer_A": 7.0, "change_in_pairs_within_3.52_A_per_nm2": {"Au–Au": -15.7}, "shortest_distances_A": {"Au–Au": {"here": 2.68, "in_the_bulk": 2.92}}, "roomiest_hole's_distance_to_its_atoms_A": {"here": 2.33, "in_the_bulk": 2.06}}, "structure": {"repeat_in_the_plane_A": [[8.7493, 0.0, 0.0], [2.9164, 12.3734, 0.0]], "lower_crystal": {"fills_the_heights_below_A": 0.0, "vectors_A": [[-2.9164, 0.0, 0.0], [0.0, -12.3734, 0.0], [1.4582, -4.8119, 0.4861]], "atoms_A": [["Au", 3.646, 2.406, -0.243]]}, "atoms_between_A": [["Au", 8.042, 10.002, 0.302], ["Au", 5.119, 9.988, 0.332], ["Au", 10.981, 9.986, 0.332], ["Au", 6.566, 5.154, 0.642], ["Au", 9.457, 5.143, 0.648], ["Au", 3.631, 5.119, 0.651], ["Au", 5.124, 0.33, 1.206], ["Au", 8.046, 0.343, 1.222], ["Au", 2.168, 0.319, 1.229], ["Au", 9.475, 7.953, 1.79], ["Au", 3.673, 7.943, 1.796], ["Au", 6.59, 7.978, 1.801], ["Au", 7.976, 3.095, 2.073], ["Au", 2.127, 3.033, 2.08], ["Au", 5.097, 3.067, 2.086], ["Au", 9.563, 10.673, 2.703], ["Au", 6.581, 10.653, 2.749], ["Au", 3.701, 10.653, 2.835], ["Au", 5.16, 5.853, 3.017], ["Au", 2.149, 5.826, 3.022], ["Au", 7.999, 5.892, 3.124], ["Au", 3.598, 1.022, 3.608], ["Au", 6.625, 1.107, 3.612], ["Au", 0.773, 0.98, 3.756], ["Au", 2.161, 8.638, 4.22], ["Au", 5.205, 8.68, 4.341], ["Au", 3.603, 3.768, 4.386], ["Au", 9.359, 3.692, 4.422], ["Au", 8.085, 8.649, 4.431], ["Au", 6.494, 3.821, 4.58], ["Au", 8.17, 11.459, 4.937], ["Au", 3.737, 6.447, 5.317], ["Au", 5.217, 11.391, 5.326], ["Au", 11.112, 11.391, 5.333], ["Au", 9.561, 6.427, 5.502], ["Au", 6.61, 6.53, 5.658], ["Au", 4.879, 1.862, 5.95], ["Au", 7.96, 1.742, 6.096], ["Au", 3.477, 8.983, 6.639], ["Au", 2.103, 4.077, 6.655], ["Au", 9.37, 9.998, 6.953], ["Au", 7.982, 4.369, 6.972], ["Au", 6.689, 8.998, 7.02], ["Au", 1.873, 1.257, 7.065], ["Au", 5.157, 4.509, 7.106], ["Au", 7.187, 11.933, 7.383], ["Au", 3.164, 6.376, 7.945], ["Au", 9.334, 7.505, 8.019], ["Au", 4.759, 10.904, 8.176], ["Au", 11.104, 12.318, 8.178], ["Au", 6.011, 1.702, 8.422], ["Au", 6.889, 6.431, 8.612], ["Au", 3.465, 3.049, 8.765], ["Au", 9.716, 4.866, 9.054], ["Au", 4.854, 8.239, 9.108], ["Au", 2.336, 9.606, 9.244], ["Au", 8.771, 11.246, 9.524], ["Au", 0.883, 2.089, 9.67], ["Au", 3.321, 0.477, 9.787], ["Au", 7.245, 3.786, 9.82], ["Au", 4.774, 5.297, 10.052], ["Au", 8.644, 8.532, 10.481], ["Au", 2.344, 6.983, 10.482], ["Au", 6.316, 10.144, 10.58], ["Au", 3.79, 11.73, 10.749], ["Au", 7.295, 1.005, 10.87], ["Au", 4.91, 2.553, 11.106], ["Au", 2.446, 4.143, 11.318], ["Au", 8.638, 5.805, 11.442], ["Au", 6.248, 7.367, 11.458], ["Au", 3.868, 9.021, 11.75], ["Au", 10.186, 10.576, 11.917], ["Au", 7.786, 12.19, 12.093], ["Au", 2.387, 1.438, 12.254], ["Au", 8.718, 3.051, 12.324], ["Au", 6.275, 4.638, 12.516], ["Au", 3.888, 6.24, 12.746], ["Au", 10.16, 7.855, 12.967], ["Au", 7.717, 9.441, 13.037], ["Au", 5.307, 11.072, 13.19], ["Au", 8.71, 0.296, 13.342], ["Au", 6.316, 1.887, 13.525], ["Au", 3.883, 3.482, 13.708], ["Au", 1.423, 5.095, 13.852], ["Au", 7.708, 6.704, 13.996], ["Au", 5.312, 8.305, 14.158], ["Au", 2.894, 9.916, 14.35], ["Au", 9.219, 11.503, 14.503], ["Au", 3.871, 0.741, 14.658], ["Au", 1.418, 2.356, 14.803], ["Au", 7.743, 3.954, 14.96], ["Au", 5.325, 5.547, 15.16], ["Au", 2.896, 7.154, 15.336], ["Au", 9.19, 8.768, 15.488], ["Au", 6.765, 10.366, 15.618], ["Au", 4.343, 11.976, 15.786], ["Au", 7.76, 1.203, 15.957], ["Au", 5.335, 2.803, 16.131], ["Au", 2.888, 4.409, 16.279]], "upper_crystal": {"fills_the_heights_above_A": 16.36, "vectors_A": [[8.7493, 0.0, 0.0], [2.9164, 12.3734, 0.0], [-2.4304, 1.604, 0.162]], "atoms_A": [["Au", 2.888, 4.409, 16.279]]}}, "notes_on_the_results": {"doubts": ["In r²SCAN another form, within 0.01 J/m² of this one, resists 16% more."]}, "run_times": ["r²SCAN relaxation of the bulk, in our DFT code (1 atoms): 7 s on 16 vCPUs (AMD EPYC).", "search for the boundary's low forms, on the learned potentials NEP89, PET-MAD-XS and PET-MAD, 3 runs: 1,856 to 1,912 s each on 32 vCPUs (AMD EPYC, Intel Xeon).", "r²SCAN relaxation of a form of the boundary, in our DFT code, 5 runs (186 to 198 atoms): 33 to 60 s each on one H100.", "r²SCAN single points of the grains' perfect crystals, in our DFT code, 2 runs (1 atoms): 14 to 19 s each on one H100.", "r²SCAN single point of the bicrystal, in our DFT code, 2 runs (197 to 198 atoms): 99 to 107 s each on one H100.", "PBEsol relaxation of the bulk, in our DFT code (1 atoms): 6 s on one H200.", "PBEsol single point of the bicrystal, in our DFT code (197 atoms): 74 s on one H100.", "PBEsol single points of the grains' perfect crystals, in our DFT code (1 atoms): 17 s on one H100.", "RPBE relaxation of the bulk, in our DFT code (1 atoms): 7 s on one H200.", "RPBE single point of the bicrystal, in our DFT code (197 atoms): 77 s on one H100.", "RPBE single points of the grains' perfect crystals, in our DFT code (1 atoms): 15 s on one H100.", "r²SCAN transmission in our DFT code, 2 runs (285 atoms): 155 to 160 s each on one H100.", "PBEsol transmission in our DFT code (285 atoms): 148 s on one H100.", "LAK transmission in our DFT code (285 atoms): 264 s on one H100.", "PBEsol+SOC transmission in our DFT code (285 atoms): 1,021 s on one H100."]}